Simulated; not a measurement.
{"material": "monolayer GeSe on Zn(0001)", "family": "contacts to monolayer semiconductors", "design": {"channel": "GeSe", "contact": "Zn", "face": null}, "system": "monolayer GeSe on Zn(0001)", "channel": "GeSe", "contact": "Zn", "contact_structure": "hcp", "contact_face": "(0001)", "method": "One unstrained sheet on a slab of the contact, relaxed in r²SCAN+rVV10 by our DFT code, with 0.1 eV of Gaussian smearing, from a structure that the learned potential PET-MAD had chosen and relaxed. The free sheet's HSE06 band edges, with spin–orbit shifts from r²SCAN in VASP, are placed by the electrostatic potential at the sheet's innermost atoms. The values are the cells' weighted mean.", "check_against_measurements": {"summary": "Against published spectra of 18 monolayers on clean conductors (such as those of Bruix et al.), hole barriers were 0.20 eV off (root mean square, and 0.64 at worst), and the change from one channel to another 0.13 eV off, while three monolayer transistors' electron barriers (Xing et al. and Liu et al.) were 0.16 to 0.63 eV under the calculated ones. The change from one contact to another is much less sure: in those spectra it was 0.23 eV off, no better than predicting no change (0.20), and in devices, mostly of thicker flakes that were calculated as one sheet, it was 0.34 eV off against 0.42, a gain that rests on one laboratory's series, with only 5 of 14 large calculated changes measured at half their size or more. One more measured contact gave no result, as its relaxation didn't settle. A later comparison, with one spectrum each of MoSSe, WSSe, PtTe₂, phosphorene, arsenene and PbI₂ (such as that of Sakano et al.), was worse: their hole barriers were 0.38 eV off (0.73 for phosphorene), and a change of channel 0.41 eV, against 0.73 for predicting none. Beyond those, only the dichalcogenides of Mo and W, PtSe₂, InSe and GaSe were compared. The other properties, the metallic compounds and most of the other contacts weren't.", "properties": {"electron barrier": {"bar": "missed, with an error of 0.23 eV in a change of contact in spectra, against 0.20 for predicting no change, though it met the bar in devices and, over all the spectra, for a change of channel", "least_change_taken_as_resolved": "0.45 eV"}, "hole barrier": {"bar": "missed, with an error of 0.23 eV in a change of contact in spectra, against 0.20 for predicting no change, though it met the bar in devices and, over all the spectra, for a change of channel", "least_change_taken_as_resolved": "0.45 eV"}}, "failed": {"a barrier's change between two contacts, against spectra": "an error in a change of 0.23 eV, against a bar of 0.40 and 0.20 for predicting no change, though it beat that against devices"}}, "limits": "This is an ideal, clean and static contact to an undoped sheet, unlike a metal that is evaporated straight onto one. The free sheet's edges are moved rigidly, which leaves out the contact's screening of the gap and the mixing of their states. Barriers read from transistors can be far lower. Only pure Fe, Co and Ni have spin, and no charge density wave is looked for, though a contact's free top layer can relax into one. The sheet can shift one thin slab's work function by up to about 0.3 eV.", "definitions": "The electron barrier is the sheet's conduction edge less the Fermi level, and the hole barrier the Fermi level less its valence edge. The spacing is between the two facing planes of atoms. The work of separation parts the two without letting either relax.", "free_sheet": {"structure": "puckered", "lattice_A": [3.768, 4.628], "ionisation_energy_eV": 5.114, "electron_affinity_eV": 3.244}, "values": {"electron_barrier_eV": 0.764, "hole_barrier_eV": 1.107, "work_function_of_slab_underside_eV": 4.251, "vacuum_level_change_on_adding_sheet_eV": -0.097, "rigid_work_of_separation_J_per_m2": 0.587, "spacing_between_outer_planes_A": 3.0}, "cells": [{"contact_thickness": "4 planes", "contact_strains": [0.0231, -0.0381], "area_A2": 34.88, "weight": 0.5, "values": {"electron_barrier_eV": 0.79, "hole_barrier_eV": 1.081, "work_function_of_slab_underside_eV": 4.286, "vacuum_level_change_on_adding_sheet_eV": -0.108, "rigid_work_of_separation_J_per_m2": 0.572, "spacing_between_outer_planes_A": 3.009}, "largest_force_eV_per_A": 0.033, "structure_from_learned_potential": {"cell_A": [[0.0, 4.628, 0.0], [-7.537, 0.0, 0.0], [0.0, 0.0, 27.136]], "symbols": ["Ge", "Ge", "Se", "Se", "Ge", "Ge", "Se", "Se", "Zn", "Zn", "Zn", "Zn", "Zn", "Zn", "Zn", "Zn", "Zn", "Zn", "Zn", "Zn", "Zn", "Zn", "Zn", "Zn", "Zn", "Zn", "Zn", "Zn", "Zn", "Zn", "Zn", "Zn"], "positions_A": [[-4.384, 4.053, 17.367], [-2.479, 6.453, 20.062], [-4.348, 4.735, 19.845], [-2.475, 6.998, 17.559], [-0.57, 4.056, 17.382], [1.293, 6.412, 20.136], [-0.6, 4.734, 19.859], [1.289, 6.977, 17.655], [-1.246, 2.29, 14.299], [-0.022, 0.002, 14.769], [-3.782, 2.292, 14.294], [-2.512, -0.024, 14.26], [-6.283, 2.308, 14.533], [-5.006, 0.004, 14.754], [-1.256, 0.771, 11.91], [0.0, 3.085, 11.91], [-3.768, 0.771, 11.91], [-2.512, 3.085, 11.91], [-6.28, 0.771, 11.91], [-5.024, 3.085, 11.91], [-1.256, 2.314, 9.473], [0.0, 0.0, 9.473], [-3.768, 2.314, 9.473], [-2.512, 0.0, 9.473], [-6.28, 2.314, 9.473], [-5.024, 0.0, 9.473], [-1.256, 0.771, 7.0], [0.0, 3.085, 7.0], [-3.768, 0.771, 7.0], [-2.512, 3.085, 7.0], [-6.28, 0.771, 7.0], [-5.024, 3.085, 7.0]]}, "structure_after_dft": {"cell_A": [[0.0, 4.628, 0.0], [-7.537, 0.0, 0.0], [0.0, 0.0, 27.136]], "symbols": ["Ge", "Ge", "Se", "Se", "Ge", "Ge", "Se", "Se", "Zn", "Zn", "Zn", "Zn", "Zn", "Zn", "Zn", "Zn", "Zn", "Zn", "Zn", "Zn", "Zn", "Zn", "Zn", "Zn", "Zn", "Zn", "Zn", "Zn", "Zn", "Zn", "Zn", "Zn"], "positions_A": [[-4.39, 4.132, 17.272], [-2.479, 6.482, 19.931], [-4.355, 4.752, 19.775], [-2.48, 7.032, 17.428], [-0.569, 4.128, 17.271], [1.288, 6.445, 19.994], [-0.604, 4.752, 19.773], [1.289, 7.016, 17.509], [-1.25, 2.276, 14.276], [-0.008, -0.024, 14.469], [-3.77, 2.276, 14.27], [-2.51, -0.036, 14.228], [-6.278, 2.277, 14.474], [-5.013, -0.025, 14.451], [-1.256, 0.771, 11.935], [0.0, 3.085, 11.935], [-3.768, 0.771, 11.935], [-2.512, 3.085, 11.935], [-6.28, 0.771, 11.935], [-5.024, 3.085, 11.935], [-1.256, 2.314, 9.566], [0.0, 0.0, 9.566], [-3.768, 2.314, 9.566], [-2.512, 0.0, 9.566], [-6.28, 2.314, 9.566], [-5.024, 0.0, 9.566], [-1.256, 0.771, 7.17], [0.0, 3.085, 7.17], [-3.768, 0.771, 7.17], [-2.512, 3.085, 7.17], [-6.28, 0.771, 7.17], [-5.024, 3.085, 7.17]]}}, {"contact_thickness": "5 planes", "contact_strains": [0.0231, -0.0381], "area_A2": 34.88, "weight": 0.5, "values": {"electron_barrier_eV": 0.738, "hole_barrier_eV": 1.133, "work_function_of_slab_underside_eV": 4.217, "vacuum_level_change_on_adding_sheet_eV": -0.085, "rigid_work_of_separation_J_per_m2": 0.602, "spacing_between_outer_planes_A": 2.992}, "largest_force_eV_per_A": 0.017, "structure_from_learned_potential": {"cell_A": [[0.0, 4.628, 0.0], [-7.537, 0.0, 0.0], [0.0, 0.0, 29.59]], "symbols": ["Ge", "Ge", "Se", "Se", "Ge", "Ge", "Se", "Se", "Zn", "Zn", "Zn", "Zn", "Zn", "Zn", "Zn", "Zn", "Zn", "Zn", "Zn", "Zn", "Zn", "Zn", "Zn", "Zn", "Zn", "Zn", "Zn", "Zn", "Zn", "Zn", "Zn", "Zn", "Zn", "Zn", "Zn", "Zn", "Zn", "Zn"], "positions_A": [[-4.381, 4.049, 19.818], [-2.475, 6.45, 22.511], [-4.343, 4.73, 22.298], [-2.47, 6.995, 20.005], [-0.565, 4.056, 19.834], [1.297, 6.407, 22.59], [-0.597, 4.73, 22.312], [1.292, 6.973, 20.107], [-1.249, 2.285, 16.772], [-0.022, -0.005, 17.226], [-3.784, 2.286, 16.754], [-2.513, -0.03, 16.711], [-6.285, 2.3, 17.001], [-5.007, -0.003, 17.209], [-1.256, 0.771, 14.36], [0.0, 3.085, 14.36], [-3.768, 0.771, 14.36], [-2.512, 3.085, 14.36], [-6.28, 0.771, 14.36], [-5.024, 3.085, 14.36], [-1.256, 2.314, 11.912], [0.0, 0.0, 11.912], [-3.768, 2.314, 11.912], [-2.512, 0.0, 11.912], [-6.28, 2.314, 11.912], [-5.024, 0.0, 11.912], [-1.256, 0.771, 9.478], [0.0, 3.085, 9.478], [-3.768, 0.771, 9.478], [-2.512, 3.085, 9.478], [-6.28, 0.771, 9.478], [-5.024, 3.085, 9.478], [-1.256, 2.314, 7.0], [0.0, 0.0, 7.0], [-3.768, 2.314, 7.0], [-2.512, 0.0, 7.0], [-6.28, 2.314, 7.0], [-5.024, 0.0, 7.0]]}, "structure_after_dft": {"cell_A": [[0.0, 4.628, 0.0], [-7.537, 0.0, 0.0], [0.0, 0.0, 29.59]], "symbols": ["Ge", "Ge", "Se", "Se", "Ge", "Ge", "Se", "Se", "Zn", "Zn", "Zn", "Zn", "Zn", "Zn", "Zn", "Zn", "Zn", "Zn", "Zn", "Zn", "Zn", "Zn", "Zn", "Zn", "Zn", "Zn", "Zn", "Zn", "Zn", "Zn", "Zn", "Zn", "Zn", "Zn", "Zn", "Zn", "Zn", "Zn"], "positions_A": [[-4.396, 4.15, 19.659], [-2.481, 6.506, 22.323], [-4.355, 4.776, 22.165], [-2.482, 7.058, 19.818], [-0.568, 4.146, 19.659], [1.287, 6.463, 22.397], [-0.607, 4.777, 22.164], [1.288, 7.041, 19.915], [-1.253, 2.304, 16.685], [-0.008, 0.006, 16.901], [-3.768, 2.304, 16.677], [-2.51, -0.01, 16.63], [-6.278, 2.308, 16.853], [-5.014, 0.005, 16.881], [-1.256, 0.771, 14.33], [0.0, 3.085, 14.33], [-3.768, 0.771, 14.33], [-2.512, 3.085, 14.33], [-6.28, 0.771, 14.33], [-5.024, 3.085, 14.33], [-1.256, 2.314, 11.979], [0.0, 0.0, 11.979], [-3.768, 2.314, 11.979], [-2.512, 0.0, 11.979], [-6.28, 2.314, 11.979], [-5.024, 0.0, 11.979], [-1.256, 0.771, 9.635], [0.0, 3.085, 9.635], [-3.768, 0.771, 9.635], [-2.512, 3.085, 9.635], [-6.28, 0.771, 9.635], [-5.024, 3.085, 9.635], [-1.256, 2.314, 7.232], [0.0, 0.0, 7.232], [-3.768, 2.314, 7.232], [-2.512, 0.0, 7.232], [-6.28, 2.314, 7.232], [-5.024, 0.0, 7.232]]}}], "run_times": ["starting structure from the learned potential PET-MAD, 2 runs (32 to 38 atoms): 37 to 41 s each on 16 vCPUs (AMD EPYC, Intel Xeon).", "r²SCAN+rVV10 relaxation in our DFT code, 2 runs (32 to 38 atoms): 140 to 186 s each on 16 vCPUs (AMD EPYC).", "r²SCAN+rVV10 single point in our DFT code, 2 runs (32 to 38 atoms): 63 to 231 s each on 16 vCPUs (AMD EPYC, Intel Xeon).", "r²SCAN+rVV10 single points on the whole and its two parts in our DFT code, 2 runs (32 to 38 atoms): 89 to 257 s each on 16 vCPUs (AMD EPYC, Intel Xeon)."]}